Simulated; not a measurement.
{"formula": "CuNb3O8", "space_group": "P2_1/c", "property": "phonon spectrum", "method": {"name": "harmonic phonons by finite displacements in r²SCAN", "program": "The DFT code for the forces and phonopy 4.13 for the interpolation, with our own scripts for the force constants and sums", "known_error": "In our tests of r²SCAN on insulators without moments, the highest optical frequency at Γ, without any longitudinal shift, was typically 1.3% from the measured one (91 crystals) and the entropy at 298 K 1.2% (62), with nine in ten within about 6 and 4%, but one soft polar mode was 30% too low."}, "notes": ["The force constants are from frozen waves at 8 distinct wavevectors, on a superlattice that is at least 10 Å across.", "The LO–TO splitting is from Born charges and ε∞ found by perturbation theory with r²SCAN.", "The sums over the modes are given whether or not the crystal survives to each temperature, and leave out anharmonicity and thermal expansion.", "An instability between the calculated wavevectors could be missed, as could a weak one to a uniform strain.", "The Debye temperature is that of a Debye spectrum with the same mean frequency, and can lie far from the usual one, which rests on the sound waves.", "The dispersion's lines are in the reciprocal axes of the conventional cell, and run from Γ up to the wave that doubles the primitive cell. A point with * is interpolated, which is least sure for the lowest branches, and can make a real mode imaginary. At ζ = 0 the longitudinal modes have their shift for that direction. Only the lowest and the highest modes are listed, and … stands for the rest.", "Wavevectors q are in the reciprocal axes of the conventional cell.", "The remaining notes are on the crystal's structure and ground state.", "r²SCAN binds monovalent Cu in oxides too weakly against divalent Cu and the metal, by about 0.1 eV for each Cu atom in our test against measurement. So it makes Cu₂O unstable against CuO and Cu, though the real one is stable.", "r²SCAN puts Cu's and Ag's filled d levels too high, so such a compound's gap is typically 0.8 to 1.5 eV too narrow, and can close."], "values": {"has_imaginary_modes": false, "highest_frequency_cm-1": 853, "optical_frequencies_at_gamma_cm-1": [55, 58, 64, 74, 74, 75, 94, 98, 98, 98, 100, 107, 108, 113, 114, 114, 115, 122, 130, 134, 134, 142, 146, 149, 151, 166, 167, 170, 174, 177, 180, 182, 188, 192, 194, 195, 195, 199, 207, 209, 214, 217, 218, 222, 222, 227, 229, 231, 231, 237, 240, 245, 247, 248, 252, 263, 265, 268, 273, 276, 281, 286, 291, 298, 299, 308, 308, 309, 313, 316, 321, 323, 329, 335, 337, 340, 349, 353, 354, 357, 369, 371, 379, 384, 388, 388, 393, 400, 402, 405, 406, 408, 410, 414, 417, 429, 432, 436, 436, 440, 442, 461, 465, 482, 485, 490, 492, 506, 506, 520, 520, 526, 539, 541, 553, 558, 584, 594, 600, 601, 603, 608, 616, 616, 619, 628, 633, 651, 663, 676, 738, 754, 760, 772, 774, 775, 789, 821, 827, 846, 853], "frequencies_at_zone_boundary_cm-1": {"q = (0, 0, 1/2)": [33, 33, 35, 35, 62, 62, 76, 76, 83, 83, 97, 97, 98, 98, 108, 108, 112, 112, 115, 115, 119, 119, 139, 139, 146, 146, 155, 155, 164, 164, 168, 168, 183, 183, 187, 187, 197, 197, 197, 197, 199, 199, 212, 212, 217, 217, 222, 222, 225, 225, 236, 236, 243, 243, 247, 247, 256, 256, 267, 267, 271, 271, 283, 283, 291, 291, 295, 295, 305, 305, 311, 311, 322, 322, 327, 327, 337, 337, 345, 345, 356, 356, 362, 362, 377, 377, 386, 386, 392, 392, 400, 400, 405, 405, 411, 411, 419, 419, 430, 430, 438, 438, 444, 444, 462, 462, 485, 485, 498, 498, 502, 502, 518, 518, 538, 538, 555, 555, 589, 589, 597, 597, 602, 602, 615, 615, 626, 626, 638, 638, 673, 673, 726, 726, 758, 758, 774, 774, 790, 790, 824, 824, 851, 851], "q = (1/2, 0, 0)": [54, 63, 64, 68, 71, 71, 74, 89, 89, 90, 90, 96, 98, 100, 101, 112, 112, 112, 118, 128, 128, 130, 134, 138, 145, 147, 152, 155, 158, 166, 171, 174, 178, 178, 186, 186, 186, 190, 198, 200, 203, 206, 208, 209, 212, 218, 221, 222, 229, 229, 231, 233, 246, 249, 253, 253, 255, 256, 256, 259, 264, 269, 270, 276, 281, 289, 298, 301, 306, 308, 312, 319, 319, 328, 329, 333, 335, 345, 352, 354, 358, 361, 362, 368, 374, 374, 375, 376, 381, 391, 395, 399, 405, 407, 409, 413, 420, 430, 431, 435, 436, 440, 456, 464, 467, 472, 476, 485, 489, 503, 505, 511, 520, 528, 532, 543, 546, 552, 583, 586, 594, 596, 608, 615, 618, 620, 623, 632, 642, 646, 649, 651, 731, 737, 756, 762, 765, 768, 786, 793, 825, 829, 850, 852], "q = (1/2, 0, 1/2)": [57, 57, 66, 66, 69, 69, 84, 84, 88, 88, 94, 94, 102, 102, 107, 107, 109, 109, 117, 117, 130, 130, 141, 141, 145, 145, 152, 152, 167, 167, 170, 170, 176, 176, 184, 184, 189, 189, 197, 197, 208, 208, 210, 210, 213, 213, 219, 219, 229, 229, 234, 234, 242, 242, 250, 250, 256, 256, 263, 263, 266, 266, 275, 275, 286, 286, 298, 298, 312, 312, 314, 314, 320, 320, 331, 331, 342, 342, 347, 347, 360, 360, 367, 367, 374, 374, 377, 377, 386, 386, 399, 399, 404, 404, 410, 410, 424, 424, 435, 435, 440, 440, 456, 456, 467, 467, 484, 484, 492, 492, 509, 509, 519, 519, 542, 542, 550, 550, 586, 586, 596, 596, 611, 611, 618, 618, 629, 629, 643, 643, 651, 651, 733, 733, 758, 758, 769, 769, 790, 790, 826, 826, 851, 851], "q = (1/2, 1/2, 1/2)": [67, 67, 72, 72, 91, 91, 92, 92, 94, 94, 96, 96, 104, 104, 106, 106, 109, 109, 114, 114, 128, 128, 135, 135, 152, 152, 161, 161, 161, 161, 167, 167, 177, 177, 190, 190, 200, 200, 201, 201, 210, 210, 214, 214, 225, 225, 227, 227, 236, 236, 241, 241, 247, 247, 250, 250, 253, 253, 258, 258, 269, 269, 274, 274, 294, 294, 296, 296, 305, 305, 313, 313, 323, 323, 330, 330, 341, 341, 343, 343, 356, 356, 362, 362, 372, 372, 374, 374, 383, 383, 389, 389, 406, 406, 409, 409, 418, 418, 425, 425, 438, 438, 442, 442, 469, 469, 472, 472, 478, 478, 479, 479, 543, 543, 547, 547, 564, 564, 571, 571, 586, 586, 590, 590, 618, 618, 623, 623, 661, 661, 674, 674, 744, 744, 763, 763, 770, 770, 778, 778, 836, 836, 839, 839], "q = (1/2, 1/2, 0)": [68, 68, 72, 72, 88, 88, 92, 92, 95, 95, 96, 96, 100, 100, 107, 107, 110, 110, 119, 119, 122, 122, 135, 135, 152, 152, 158, 158, 164, 164, 168, 168, 178, 178, 187, 187, 199, 199, 205, 205, 213, 213, 217, 217, 217, 217, 226, 226, 237, 237, 239, 239, 248, 248, 252, 252, 254, 254, 260, 260, 263, 263, 274, 274, 289, 289, 295, 295, 310, 310, 317, 317, 325, 325, 329, 329, 338, 338, 346, 346, 354, 354, 362, 362, 370, 370, 374, 374, 384, 384, 391, 391, 404, 404, 410, 410, 417, 417, 427, 427, 435, 435, 442, 442, 467, 467, 475, 475, 477, 477, 481, 481, 543, 543, 548, 548, 565, 565, 571, 571, 582, 582, 593, 593, 618, 618, 623, 623, 661, 661, 674, 674, 743, 743, 763, 763, 770, 770, 778, 778, 835, 835, 839, 839], "q = (0, 1/2, 0)": [76, 76, 82, 82, 84, 84, 91, 91, 94, 94, 95, 95, 99, 99, 106, 106, 109, 109, 113, 113, 119, 119, 129, 129, 134, 134, 149, 149, 159, 159, 174, 174, 178, 178, 195, 195, 198, 198, 207, 207, 214, 214, 217, 217, 223, 223, 226, 226, 227, 227, 241, 241, 254, 254, 255, 255, 263, 263, 271, 271, 278, 278, 280, 280, 294, 294, 305, 305, 307, 307, 319, 319, 324, 324, 335, 335, 337, 337, 342, 342, 348, 348, 353, 353, 373, 373, 378, 378, 386, 386, 397, 397, 397, 397, 404, 404, 416, 416, 423, 423, 442, 442, 445, 445, 458, 458, 470, 470, 477, 477, 485, 485, 541, 541, 547, 547, 559, 559, 575, 575, 582, 582, 596, 596, 620, 620, 624, 624, 646, 646, 659, 659, 739, 739, 770, 770, 774, 774, 784, 784, 832, 832, 838, 838], "q = (0, 1/2, 1/2)": [79, 79, 79, 79, 87, 87, 89, 89, 93, 93, 94, 94, 101, 101, 104, 104, 111, 111, 113, 113, 120, 120, 129, 129, 136, 136, 144, 144, 165, 165, 175, 175, 178, 178, 185, 185, 206, 206, 206, 206, 215, 215, 216, 216, 219, 219, 226, 226, 232, 232, 239, 239, 249, 249, 256, 256, 265, 265, 270, 270, 277, 277, 280, 280, 300, 300, 303, 303, 308, 308, 318, 318, 328, 328, 328, 328, 340, 340, 340, 340, 347, 347, 353, 353, 372, 372, 379, 379, 388, 388, 395, 395, 399, 399, 405, 405, 412, 412, 422, 422, 440, 440, 446, 446, 461, 461, 466, 466, 479, 479, 486, 486, 543, 543, 546, 546, 561, 561, 567, 567, 591, 591, 592, 592, 621, 621, 622, 622, 652, 652, 654, 654, 740, 740, 770, 770, 773, 773, 784, 784, 833, 833, 837, 837]}, "dispersion_cm-1": {"(ζ, 0, 0)": {"ζ = 0": [0, 0, 0, 55, 58, 64, 74, 75, 77, 94, 98, 98, 99, 100, 107, 108, 113, "…", 790, 821, 827, 847, 853], "ζ = 1/4*": [32, 38, 60, 64, 67, 67, 71, 74, 83, 95, 95, 96, 98, 101, 102, 110, "…", 791, 824, 828, 849, 852], "ζ = 1/2": [54, 63, 64, 68, 71, 71, 74, 89, 89, 90, 90, 96, 98, 100, 101, "…", 793, 825, 829, 850, 852]}, "(0, ζ, 0)": {"ζ = 0": [0, 0, 0, 55, 58, 64, 74, 75, 75, 94, 98, 98, 99, 100, 107, 108, 113, "…", 789, 821, 827, 846, 853], "ζ = 1/4*": [44, 51, 67, 68, 75, 77, 80, 85, 87, 93, 95, 97, 98, 101, 102, "…", 783, 822, 828, 843, 850], "ζ = 1/2": [76, 76, 82, 82, 84, 84, 91, 91, 94, 94, 95, 95, 99, 99, 106, 106, 109, 109, 113, 113, 119, 119, 129, 129, 135, 135, 149, 149, 159, 159, "…", 770, 770, 774, 774, 784, 784, 832, 832, 838, 838]}, "(0, 0, ζ)": {"ζ = 0": [0, 0, 0, 55, 58, 64, 74, 75, 80, 94, 98, 98, 99, 100, 107, 108, 113, "…", 792, 821, 827, 848, 853], "ζ = 1/4*": [17, 18, 32, 48, 51, 67, 74, 77, 83, 94, 95, 98, 99, 99, 103, "…", 791, 822, 826, 849, 852], "ζ = 1/2": [33, 33, 35, 35, 62, 62, 76, 76, 83, 83, 97, 97, 98, 98, 108, 108, 112, 112, 115, 115, 119, 119, 139, 139, 146, 146, 155, 155, 164, 164, "…", 758, 758, 774, 774, 790, 790, 824, 824, 851, 851]}}, "density_of_states": {"bin_width_cm-1": 50, "percent_of_modes": [1, 8, 9, 9, 11, 9, 9, 9, 8, 6, 3, 5, 4, 2, 1, 4, 2, 0]}, "mean_frequency_cm-1": 353, "mean_frequency_by_element_cm-1": {"Cu": 110, "Nb": 238, "O": 426}, "debye_temperature_of_the_mean_frequency_K": 677, "widest_gap_cm-1": 28, "branch_groups": [{"branches": 132, "range_cm-1": [0, 676], "kinetic_energy_percent": {"O": 64, "Nb": 27}}, {"branches": 8, "range_cm-1": [704, 800], "kinetic_energy_percent": {"O": 94}}, {"branches": 4, "range_cm-1": [821, 853], "kinetic_energy_percent": {"O": 94}}], "zero_point_energy_meV_per_atom": 65.6, "vibrational_free_energy_meV_per_atom": {"50 K": 65, "100 K": 64, "200 K": 54, "298 K": 38, "600 K": -51, "1000 K": -223}, "vibrational_entropy_J_per_K_mol_atoms": {"50 K": 1.3, "100 K": 5.0, "200 K": 13.1, "298 K": 20.0, "600 K": 35.0, "1000 K": 47.1}, "isochoric_heat_capacity_J_per_K_mol_atoms": {"50 K": 3.0, "100 K": 8.1, "200 K": 15.4, "298 K": 19.2, "600 K": 23.1, "1000 K": 24.2}, "isochoric_specific_heat_at_298_K_J_per_g_K": 0.49, "mean_on_site_force_constant_N_per_m": {"Cu": 52, "Nb": 455, "O": 205}, "rms_displacement_along_one_axis_at_298_K_Å": {"Cu": 0.112, "Nb": 0.069, "O": 0.083}, "rms_displacement_along_one_axis_at_0_K_Å": {"Cu": 0.052, "Nb": 0.034, "O": 0.056}, "rms_displacement_by_axis_at_298_K_Å": {"Cu": {"a": 0.124, "b": 0.097, "c": 0.111}, "Nb": {"a": 0.07, "b": 0.068, "c": 0.07}, "O": {"a": 0.085, "b": 0.081, "c": 0.084}}}, "structure": {"cell": {"a": 7.523, "b": 5.047, "c": 15.314, "beta": 107.35}, "sites": [["Cu", "4e", 0.2409, 0.244, 0.0801], ["Nb", "4e", 0.0164, 0.7448, 0.1645], ["Nb", "4e", 0.2478, 0.7494, 0.4242], ["Nb", "4e", 0.4911, 0.2378, 0.3324], ["O", "4e", 0.0032, 0.0692, 0.0987], ["O", "4e", 0.0849, 0.581, 0.7844], ["O", "4e", 0.1475, 0.0734, 0.4527], ["O", "4e", 0.2349, 0.6025, 0.1549], ["O", "4e", 0.2782, 0.0781, 0.8452], ["O", "4e", 0.3507, 0.6028, 0.5387], ["O", "4e", 0.416, 0.0724, 0.2182], ["O", "4e", 0.4585, 0.5737, 0.8995]], "relaxed_in": "r²SCAN", "starting_structure": "a calculated one from the Materials Project"}, "ground_state": {"method": "r²SCAN", "program": "dft", "energy_above_hull_meV_per_atom": 18, "magnetic_order": "none"}, "notes_on_the_results": {"notes": ["The optical frequencies at Γ are without the shift of the longitudinal modes, which takes none above the highest.", "The zone's boundary is listed only where a wave doubles the cell. The softest mode there has 59% of its kinetic energy on Nb, 25% on O and 16% on Cu, and moves the atoms mostly along a."]}, "run_times": {"this_property": ["r²SCAN single point, 328 runs: from 38 s (48 atoms, 96 k-points) to 3.1 min (96 atoms, 48 k-points) on 16 vCPUs (AMD EPYC), summing to 11 h.", "r²SCAN DFPT permittivity and Born charges with their ground state (48 atoms, 48 k-points, further k-points of its own for the field's response): 6.0 min on 16 vCPUs (Intel Xeon).", "phonopy, phonon spectrum and thermal properties from given force constants (48 atoms): 22 s on 4 vCPUs (AMD EPYC).", "phonopy, phonon density of states from given force constants (48 atoms): 8 s on 4 vCPUs (AMD EPYC).", "phonopy, phonon dispersion from given force constants (48 atoms): 3 s on 4 vCPUs (AMD EPYC).", "Together these used 183 vCPU-hours."]}}